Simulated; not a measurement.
{"formula": "CuSiAsS", "space_group": "R3m", "property": "relaxed structure and formation energy", "method": {"name": "r²SCAN", "program": "dft", "known_error": "On compounds other than oxides and halides in our tests, it missed measured formation enthalpies by 0.06 eV per atom and volumes by 1.6% on average. Its competing phases and elements may have used one too. Put on one zero, their energies agreed within 0.13 meV per atom in nine of ten, but about one magnetic run in fifty ended in another state."}, "notes": ["A learned potential took the relaxation's first steps, and DFT finished it. No distortion of lower symmetry was looked for, except any that an order of spins or orbitals brings, so the crystal may be unstable against one.", "The hull is built from a list of measured and predicted phases of these elements, in the same method. Most of those were relaxed by a learned potential and then loosely by DFT, which in a few left the potential's cell as it was.", "In our tests the cohesive energies of 22 transition metals missed by 0.4 eV per atom on average, and a compound carries its elements' errors in proportion.", "Our list of phases has no other structure of this formula, so none was compared.", "r²SCAN puts Cu's and Ag's filled d levels too high, so such a compound's gap is typically 0.6 to 1.1 eV too narrow, and can close."], "caution": "Some of these results are doubtful; see the notes after them.", "values": {"formation_energy_eV_per_atom": -0.356, "energy_above_hull_meV_per_atom": 0, "cohesive_energy_eV_per_atom": 3.95, "band_gap_eV": 0.39, "gap_is_direct": false, "least_direct_gap_eV": 0.62, "density_g_per_cm3": 4.34, "volume_Å3_per_atom": 19.02, "magnetic_order": "none", "dimensions_of_bonding": 3, "is_polar": true, "nearest_neighbours_Å": {"Si–S": 2.1, "Cu–S": 2.27, "Cu–As": 2.39}, "neighbours": {"Cu": "3 S at 2.27 Å and 1 As at 2.39 Å [CuS₃As tetrahedron]", "Si": "1 S at 2.10 Å and 3 As at 2.41 Å [SiSAs₃ tetrahedron, angles 103 to 115°]", "As": "1 Cu at 2.39 Å and 3 Si at 2.41 Å", "S": "1 Si at 2.10 Å and 3 Cu at 2.27 Å"}, "shortest_distances_of_other_pairs_Å": {"Cu–Si": 3.51, "Cu–Cu": 3.77, "Si–Si": 3.77}, "lowest_mixture_of_other_formulas": [{"formula": "SiAs2", "space_group": "Pbam", "share_of_atoms": 0.375, "formation_energy_eV_per_atom": -0.113, "structure_is_from": "the Materials Project"}, {"formula": "Cu5Si2S7", "space_group": "C2", "share_of_atoms": 0.318, "formation_energy_eV_per_atom": -0.55, "structure_is_by_analogy": true}, {"formula": "Cu4Si", "space_group": "P2_13", "share_of_atoms": 0.171, "formation_energy_eV_per_atom": -0.081, "structure_is_from": "our own calculations"}, {"formula": "SiS2", "space_group": "Ibam", "share_of_atoms": 0.136, "formation_energy_eV_per_atom": -0.759, "structure_is_from": "the Materials Project"}], "energy_above_that_mixture_meV_per_atom": -22}, "structure": {"cell": {"a": 3.774, "c": 18.503}, "sites": [["Cu", "3a", 0, 0, 0], ["Si", "3a", 0, 0, 0.4824], ["As", "3a", 0, 0, 0.8708], ["S", "3a", 0, 0, 0.3686]], "relaxed_in": "r²SCAN", "before_relaxation": {"source": "a guess, made by putting other elements into another crystal's structure, and relaxing or resizing it with learned potentials", "space_group": "R3m", "cell": {"a": 3.782, "c": 18.526}, "sites": [["Cu", "3a", 0, 0, 0], ["Si", "3a", 0, 0, 0.484], ["As", "3a", 0, 0, 0.8716], ["S", "3a", 0, 0, 0.3703]]}}, "notes_on_the_results": {"notes": ["With a gap as narrow as this crystal's, r²SCAN can put the wrong valley lowest, as it does in Ge.", "Through its 1 As and 3 S, Cu shares corners with 6 Cu (Cu–S–Cu 112°) and 6 Si. Through its 3 As and 1 S, Si shares corners with 6 Cu and 6 Si (Si–As–Si 103°).", "The formation energy is relative to fcc Cu, diamond Si, black As (not its usual form) and orthorhombic S₈.", "The Cu₅Si₂S₇ in the mixture lies 8 meV per atom below a measured form, which is in space group Cc (COD 2107232).", "The relaxed crystal is itself among the listed phases, one built by analogy with a form of CuGeAsS.", "No moments survive from a start with parallel spins.", "The band gap is indirect, from Γ to the zone-boundary point k = (0, 0.5, 1). The least direct gap lies at Γ. Here k is in the reciprocal axes of the conventional cell."]}, "run_times": {"relaxation_and_ground_state": ["The learned potential PET-MAD, first guess at the structure, which DFT may not use (4 atoms): 8 s on 4 vCPUs (AMD EPYC).", "r²SCAN single point, 5 runs (4 atoms): from 4 s (108 k-points, spin-polarised) to 9 s (196 k-points, spin-polarised, light settings) on 4 vCPUs (AMD EPYC), summing to 28 s.", "r²SCAN relaxation (4 atoms, 256 k-points, 6 steps): 6 s on 4 vCPUs (AMD EPYC).", "r²SCAN single point with band energies, 2 runs (4 atoms, 256 k-points): 6 s (bands at 8 k-points) and 11 s (bands at 154 k-points) on 4 vCPUs (AMD EPYC).", "Together these used 3.9 vCPU-minutes."]}}